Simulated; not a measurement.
{"formula": "Ag8TiS6", "space_group": "Pna2_1", "property": "surface energy and band edges", "of": {"face": "(1 0 0)", "termination": "S, with Ag at 0.11 Å beneath it as cut"}, "method": {"name": "r²SCAN on a slab", "program": "dft"}, "notes": ["The cut parts a slightly buckled plane of atoms, and a face that ends in the whole plane can have very different values.", "The slab is bare and stoichiometric. A learned potential (PET-OMat) chose its cut and starting positions, from which r²SCAN relaxed it, with its middle held.", "The remaining notes are on the crystal's structure and ground state.", "r²SCAN puts Cu's and Ag's filled d levels too high, so such a compound's gap is typically 0.6 to 1.1 eV too narrow, and can close."], "caution": "Some of these results are doubtful; see the notes after them.", "structure": {"cell": {"a": 15.195, "b": 7.483, "c": 10.641}, "sites": [["Ag", "4a", 0.0153, 0.0061, 0], ["Ag", "4a", 0.0464, 0.2232, 0.2279], ["Ag", "4a", 0.0847, 0.6079, 0.5602], ["Ag", "4a", 0.0895, 0.5673, 0.9076], ["Ag", "4a", 0.1268, 0.2295, 0.7587], ["Ag", "4a", 0.2281, 1.0107, 0.9452], ["Ag", "4a", 0.2282, 0.8816, 0.5591], ["Ag", "4a", 0.2377, 0.5537, 0.7284], ["Ti", "4a", 0.1251, 0.7412, 0.2327], ["S", "4a", 0.0024, 0.7176, 0.1099], ["S", "4a", 0.1272, -0.0155, 0.3631], ["S", "4a", 0.1241, 0.8027, 0.7478], ["S", "4a", 0.1192, 0.2623, -0.0038], ["S", "4a", 0.121, 0.4856, 0.347], ["S", "4a", 0.2448, 0.7399, 0.1023]], "relaxed_in": "r²SCAN", "starting_structure": "a measured one from the Crystallography Open Database", "slab": {"atoms": 60, "thickness_A": 15.2, "surface_cell": {"a": 7.48, "b": 10.64, "gamma": 90.0}}}, "values": {"surface_energy_J_per_m2": null, "ionisation_energy_eV": null, "electron_affinity_eV": null}, "ground_state": {"method": "r²SCAN", "program": "dft", "energy_above_hull_meV_per_atom": 4, "magnetic_order": "none"}, "notes_on_the_results": {"notes": ["More than 3.5 Å below the face, neighbouring atoms move 0.8 Å against each other as the slab relaxes, so it may no longer be a piece of this crystal. So its figures are unreliable, and none is given as a value.", "The cut breaks 15.1 Ag–S (2.53 to 2.75 Å) bonds per nm², besides 7.5 Ag–Ag (3.08 to 3.18 Å) and 2.5 Ag–Ti (3.13 Å) contacts, for the two new faces together.", "The remaining notes are on the crystal's structure and ground state.", "The crystal's relaxation moved far from the starting structure."], "on_the_method": {"known_error": "None applies, since it gives no value."}}, "run_times": {"this_property": ["The learned potential PET-OMat, first guess at the structure, which DFT may not use (60 atoms): 23 s on 4 vCPUs (AMD EPYC).", "The learned potential PET-OMat, screening and relaxations of candidate slabs, 5 runs: from 3.3 min (at most 128 atoms, 1 face) to 16 min (at most 128 atoms, 9 faces) on 16 vCPUs, summing to 37 min.", "r²SCAN relaxation in a fixed cell, 4 runs (cell with vacuum): from 2.3 min (60 atoms, 9 k-points, 10 steps) to 5.9 min (120 atoms, 6 k-points, 9 steps) on 16 vCPUs, summing to 14 min.", "r²SCAN single point, 15 runs: from 45 s (60 atoms, 30 k-points) to 15 min (120 atoms, 32 k-points, cell with vacuum) on 16 vCPUs, summing to 63 min.", "r²SCAN single point (180 atoms, 24 k-points, cell with vacuum): 26 min on 32 vCPUs (Intel Xeon).", "r²SCAN single point with band energies, 2 runs (60 atoms, bands at 1 k-point): 17 s (12 k-points) and 30 s (16 k-points) on 16 vCPUs (AMD EPYC).", "HSE06 single point with band energies (60 atoms, 4 k-points, bands at 1 k-point): 70 s on 32 vCPUs (AMD EPYC).", "Together these used 45 vCPU-hours.", "These runs were for 7 cuts of its faces together."]}}